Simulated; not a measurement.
{"formula": "Sr2PdO3", "space_group": "Immm", "property": "Bader charges", "method": {"name": "r²SCAN, with Bader's analysis of the density", "program": "our DFT code", "known_error": "In our tests on over 100 crystals, our DFT code's and VASP's mean charges of an element differed by 0.01 e in the median, and by about 0.3 e at most, in perchlorates, where our DFT code's match a calculation with all the electrons."}, "notes": ["Sites are numbered by element in the order of the structure's list, and are given only where an element's atoms differ by 0.05 e or more.", "A Bader charge is not an oxidation state: in a salt it's usually smaller, and in an alloy it also counts how the atoms share the space.", "Our own script averages the atoms' charges, and gives any maximum of the density on a bond between two like atoms of a non-metal or metalloid to those atoms."], "caution": "The crystal's structure or ground state is in some doubt; see the notes after the results.", "values": {"mean_charges_e": {"Sr": 1.57, "Pd": 0.73, "O": -1.29}, "charges_of_unlike_sites_e": {"O1": -1.22, "O2": -1.32}, "mean_basin_volumes_Å3": {"Sr": 16.3, "Pd": 16.4, "O": 13.8}}, "structure": {"cell": {"a": 3.534, "b": 4, "c": 12.796}, "sites": [["Sr", "4i", 0, 0, 0.353], ["Pd", "2a", 0, 0, 0], ["O", "2d", 0.5, 0, 0.5], ["O", "4i", 0, 0, 0.1602]], "relaxed_in": "r²SCAN", "starting_structure": "a measured one from the Crystallography Open Database"}, "ground_state": {"method": "r²SCAN", "program": "our DFT code", "energy_above_hull_meV_per_atom": 0, "magnetic_order": "none"}, "notes_on_the_results": {"notes": ["The remaining notes are on the crystal's structure and ground state.", "In our tests on compounds of Rh, Ir, Pd, Pt or Au with oxygen or a halogen, so narrow a gap in r²SCAN was typically 45 to 65% narrower than HSE06's, which may itself be too wide."]}, "run_times": {"this_property": ["Our DFT code, r²SCAN single point with Bader charges (6 atoms, 405 k-points): 4 s on 4 vCPUs (AMD EPYC)."]}}